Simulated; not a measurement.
{"formula": "HfGeTe3", "space_group": "Pnma", "property": "Bader charges", "method": {"name": "r²SCAN+rVV10, with Bader's analysis of the density", "program": "our DFT code", "known_error": "In our tests on over 100 crystals, our DFT code's and VASP's mean charges of an element differed by 0.01 e in the median, and by about 0.3 e at most, in perchlorates, where our DFT code's match a calculation with all the electrons."}, "notes": ["Sites are numbered by element in the order of the structure's list, and are given only where an element's atoms differ by 0.05 e or more.", "A Bader charge is not an oxidation state: in a salt it's usually smaller, and in an alloy it also counts how the atoms share the space.", "Our own script averages the atoms' charges, and gives any maximum of the density on a bond between two like atoms of a non-metal or metalloid to those atoms.", "The values leave out spin–orbit coupling.", "The remaining notes are on the crystal's structure and ground state.", "The ground state's band edges weren't searched for again with spin–orbit coupling, so its gap with that may be too wide. The ground state's two gaps alone don't show whether spin–orbit coupling has inverted the bands.", "With spin–orbit coupling a gap in r²SCAN+rVV10 is usually too narrow, unless the bands are inverted, so it needn't be nearer the real one than the gap without."], "caution": "The crystal's structure or ground state is in some doubt; see the notes after the results.", "structure": {"cell": {"a": 10.42, "b": 4.002, "c": 15.173}, "sites": [["Hf", "4c", 0.1562, 0.25, 0.0441], ["Ge", "4c", 0.0696, 0.25, 0.646], ["Te", "4c", 0.0119, 0.25, 0.8828], ["Te", "4c", 0.1698, 0.25, 0.4763], ["Te", "4c", 0.2779, 0.25, 0.2135]], "relaxed_in": "r²SCAN+rVV10", "starting_structure": "a calculated one from the Alexandria database"}, "values": {"mean_charges_e": {"Hf": 1.83, "Ge": 0.43, "Te": -0.75}, "charges_of_unlike_sites_e": {"Te1": -0.95, "Te2": -0.76, "Te3": -0.55}, "mean_basin_volumes_Å3": {"Hf": 14.8, "Ge": 25.4, "Te": 39.3}}, "ground_state": {"method": "r²SCAN+rVV10", "program": "our DFT code", "energy_above_hull_meV_per_atom": 40, "magnetic_order": "none"}, "notes_on_the_results": {"notes": ["The remaining notes are on the crystal's structure and ground state.", "In r²SCAN+rVV10, a gap as narrow as this crystal's is often half the real one, or less."]}, "run_times": {"this_property": ["Our DFT code, r²SCAN+rVV10 single point with Bader charges (20 atoms, 60 k-points): 26 s on 16 vCPUs (AMD EPYC)."]}}